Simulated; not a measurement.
{"formula": "TiMnFeSi", "space_group": "F-43m", "property": "relaxed structure and formation energy", "method": {"name": "r²SCAN", "program": "dft", "known_error": "On magnetic metals in our tests, it missed measured formation enthalpies by 0.08 eV per atom and volumes by 2% on average. Its competing phases and elements may have used any of our builds. Put on one zero, their energies agreed within 0.13 meV per atom in nine of ten, but about one magnetic run in fifty ended in another state."}, "notes": ["A learned potential took the relaxation's first steps, and DFT finished it. No distortion of lower symmetry was looked for, except any that an order of spins or orbitals brings, so the crystal may be unstable against one.", "The hull is built from a list of measured and predicted phases of these elements, in the same method. Most of those were relaxed by a learned potential and then loosely by DFT, which in a few left the potential's cell as it was.", "In our tests the cohesive energies of 22 transition metals missed by 0.4 eV per atom on average, and a compound carries its elements' errors in proportion.", "The states at the Fermi level are averaged over about 0.1 eV.", "Our list of phases has no other structure of this formula, so none was compared.", "r²SCAN puts the magnetic metals Cr, Fe and Co too low in energy beside many of their compounds, so one that has been made can seem unstable, most of all where that element is among its competing phases. In our tests, the formation energies of CoSb, Co₂P, Zr₂Co, HfCo₂, FeGe, FeSi and Cr₃Si lay about 0.1 to 0.2 eV per atom above measured ones, but those of Pt's alloys with Cr or Fe (CrPt₃, FePt, FePt₃ and Fe₃Pt) lay about as far below.", "r²SCAN can give a metal moments that are too large, or that the real one lacks, and can choose the wrong order."], "values": {"formation_energy_eV_per_atom": -0.412, "energy_above_hull_meV_per_atom": 101, "cohesive_energy_eV_per_atom": 4.72, "band_gap_eV": 0.0, "states_at_fermi_level_per_eV_per_atom": 0.73, "unenhanced_sommerfeld_coefficient_mJ_per_K2_per_mol_of_atoms": 1.73, "density_g_per_cm3": 6.72, "volume_Å3_per_atom": 11.53, "magnetic_order": "ferromagnetic", "kind_of_order_is_decided_in_this_method": true, "net_moment_μB_per_formula_unit": 1.0, "dimensions_of_bonding": 3, "is_polar": false, "nearest_neighbours_Å": {"Mn–Si": 2.47, "Ti–Fe": 2.47, "Ti–Mn": 2.47}, "neighbours": {"Ti": "4 Mn at 2.47 Å, 4 Fe at 2.47 Å and 6 Si at 2.85 Å", "Mn": "4 Ti at 2.47 Å, 4 Si at 2.47 Å and 6 Fe at 2.85 Å", "Fe": "4 Ti at 2.47 Å, 4 Si at 2.47 Å and 6 Mn at 2.85 Å", "Si": "4 Mn at 2.47 Å, 4 Fe at 2.47 Å and 6 Ti at 2.85 Å"}, "lowest_mixture_of_other_formulas": [{"formula": "Fe2TiSi", "space_group": "Fm-3m", "share_of_atoms": 0.5, "formation_energy_eV_per_atom": -0.525, "structure_is_from": "the Materials Project"}, {"formula": "TiMnSi", "space_group": "P-62m", "share_of_atoms": 0.375, "formation_energy_eV_per_atom": -0.667, "structure_is_by_analogy": true}, {"formula": "Mn", "share_of_atoms": 0.125}], "energy_above_that_mixture_meV_per_atom": 101}, "structure": {"cell": {"a": 5.693}, "sites": [["Ti", "4a", 0, 0, 0], ["Mn", "4c", 0.25, 0.25, 0.25], ["Fe", "4d", 0.75, 0.75, 0.75], ["Si", "4b", 0.5, 0.5, 0.5]], "relaxed_in": "r²SCAN", "before_relaxation": {"source": "a calculated one from the Open Quantum Materials Database", "space_group": "F-43m", "cell": {"a": 5.716}, "sites": [["Ti", "4a", 0, 0, 0], ["Mn", "4c", 0.25, 0.25, 0.25], ["Fe", "4d", 0.75, 0.75, 0.75], ["Si", "4b", 0.5, 0.5, 0.5]]}}, "notes_on_the_results": {"notes": ["The formation energy is relative to ω-Ti (lower in r²SCAN than its usual form), antiferromagnetic δ-Mn (lower in r²SCAN than its usual form), ferromagnetic bcc Fe and diamond Si."]}, "run_times": {"relaxation_and_ground_state": ["The learned potential PET-OMat, first guess at the structure, which DFT may not use (4 atoms): 7 s on 4 vCPUs (AMD EPYC).", "r²SCAN single point, 16 runs: from 5 s (4 atoms, 6×6×6 k-mesh, spin-polarised) to 94 s (16 atoms, 256 k-points, spin-polarised, light settings) on 4 vCPUs (Intel Xeon), summing to 10 min.", "r²SCAN relaxation, 2 runs (4 atoms, 9×9×9 k-mesh, spin-polarised): 12 s (5 steps) and 17 s (7 steps) on 4 vCPUs (Intel Xeon).", "r²SCAN relaxation, 4 runs (spin-polarised): from 8 s (4 atoms, 17×17×17 k-mesh, 4 steps) to 45 s (8 atoms, 392 k-points, 8 steps) on 16 vCPUs, summing to 1.8 min.", "r²SCAN single point (4 atoms, 1,024 k-points, spin-polarised, light settings): 16 s on 4 vCPUs (Intel Xeon).", "r²SCAN single point with band energies, 2 runs (4 atoms, 17×17×17 k-mesh, spin-polarised): 20 s (bands at 8 k-points) and 28 s (bands at 145 k-points) on 4 vCPUs (Intel Xeon).", "Together these used 76 vCPU-minutes."]}}